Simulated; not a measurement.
{"molecule": "MeCN", "what": "The cross section and rate for the ionisation of acetonitrile by electrons, with its polarisability, in the gas", "formula": "C2H3N", "smiles": "CC#N", "about": "Each species is calculated as one molecule in vacuum, in its lowest form found. Molecules are chosen to fill series, and some have never been made.", "series": ["The ions of the nitriles XCN, in the gas"], "method": {"structure": "The lowest form found of the neutral, a singlet, from starts that the learned potential OrbMol-v2 proposed. It was relaxed in ωB97X-D3(BJ), in PySCF.", "cross_section": "The binary-encounter-Bethe (BEB) model of Kim and Rudd (Phys. Rev. A 50, 3954), a formula with no fitted constant, on the binding and kinetic energies of Hartree–Fock orbitals from PySCF 2.15.1. Those are in def2-TZVP. The level with the largest share (100%) of the orbital that ωB97X-D3(BJ)'s ion lacks is moved to ωB97M-V's vertical ionisation energy, as is any that lies above that, and the others keep Hartree–Fock's energies, which are often too deep. The rates depend strongly on those levels, so they're rougher than the peak. It's the total over all the ions that a collision gives, but leaves out excitation followed by autoionisation. Orbitals of like energies are listed together.", "on_G₀W₀'s_levels": "The same sum, on ωB97X-D3(BJ)'s orbitals in that basis, with their binding energies from PySCF's G₀W₀ (density-fitted, by analytic continuation), and with no level moved. Each estimates a band of the photoelectron spectrum, without spin–orbit coupling, though beyond about 20 eV a real band often breaks up into satellites. Levels that DFT puts deeper than 40 eV only keep DFT's energies, and are marked so. A level's make-up is Löwdin's, in the free atoms' orbitals.", "dipole_and_polarisability": "ωB97M-V without its VV10 term, in PySCF, with all electrons in x2c-TZVPPall and diffuse functions. The polarisability is the electronic part alone, from the dipole in small static fields."}, "checks_against_measurements": ["On 13 measured peak cross sections of main-group molecules (etchants, CO2 and halides of Si, Ga, Ge and Sn), BEB on Hartree–Fock's levels is off by a mean of 1.54 Å² (20.6%), and it misses the limits that were set beforehand (20% in values, 50% in their differences, and 85% of those with the right sign). Its mean signed error is -9.8%, and its largest is 3.71 Å². Its differences between related molecules are 38% off, and 10 of the 11 that are clearly not zero have the right sign. On those 13, BEB on G₀W₀'s levels is off by 22.7%, and misses the limits too. On 7 more (alcohols, oxides of nitrogen and C2H2), which are too few to judge, the two are off by 12.5% and 20.6%, or 16.1% and 19.5% with a rough value for SiMe4.", "The rates, and the cross sections away from the peak, aren't checked.", "On 240 measured photoelectron bands up to 20 eV, of 50 small closed-shell molecules with no metal (matched in order), G₀W₀ is off by a mean of 0.24 eV (1.6%) and at most 1.0 eV, which passes the limit of 3% that was set beforehand. On 58 measured first bands of closed shells, many with heavy atoms, G₀W₀ is off by a mean of 0.15 eV (1.3%) and at most 0.5 eV, which passes the limit of 3% that was set beforehand. Radicals' aren't checked.", "On 16 measured polarisabilities (of hydrides, halides, three metallocenes and OsO4), ωB97M-V is off by a mean of 0.31 Å³ (3.6%), which passes the limit of 6% that was set beforehand, as do its trends. Its mean signed error is -2.2%, and its largest is 0.93 Å³. Its differences between related molecules are 11% off, and 23 of the 23 that are clearly not zero have the right sign."], "vertical_ionisation_energy_eV": {"ωB97M-V": 12.27, "PBE0-D3(BJ)": 12.22, "r²SCAN-D4": 12.13, "B2GP-PLYP-D3(BJ)": 12.5, "CCSD(T)": 12.59}, "Hartree–Fock_orbitals_[binding_eV,kinetic_eV,electrons]": [[12.6, 37.4, 4, "moved to the ionisation energy"], [15.1, 53.2, 2], [17.2, 26.5, 4], [19.0, 39.8, 2], [28.3, 38.4, 2], [33.3, 60.2, 2], [307.0, 435.8, 4], [423.6, 602.1, 2]], "BEB_cross_section_Å²": {"15 eV": 0.41, "20 eV": 1.5, "30 eV": 3.45, "50 eV": 5.24, "70 eV": 5.73, "100 eV": 5.71, "200 eV": 4.66, "500 eV": 2.79, "1000 eV": 1.7}, "its_peak": {"eV": 82, "Å²": 5.79}, "BEB_rate_coefficient_for_Maxwellian_electrons_m³_per_s": {"kT = 2 eV": {"value": 5.5e-17, "with_the_methods'_highest_and_lowest_ionisation_energies": [4.6e-17, 5.9e-17]}, "kT = 3 eV": {"value": 6.2e-16, "with_the_methods'_highest_and_lowest_ionisation_energies": [5.6e-16, 6.6e-16]}, "kT = 5 eV": {"value": 5.3e-15, "with_the_methods'_highest_and_lowest_ionisation_energies": [4.9e-15, 5.4e-15]}, "kT = 10 eV": {"value": 3.3e-14, "with_the_methods'_highest_and_lowest_ionisation_energies": [3.2e-14, 3.4e-14]}}, "on_G₀W₀'s_levels": {"G₀W₀_levels_[binding_eV,kinetic_eV,electrons,make-up]": [[12.6, 39.1, 4, "50% N 2p, 40% C 2p"], [13.4, 54.4, 2, "65% N 2p, 25% N 2s"], [16.4, 27.1, 4, "63% C 2p, 29% H 1s"], [17.6, 40.0, 2, "59% C 2p"], [25.2, 40.0, 2, "46% C 2s, 25% H 1s"], [28.4, 60.9, 2, "41% N 2s, 32% C 2s"], [280.8, 435.3, 4, "99% C 1s", "DFT's"], [392.1, 601.3, 2, "99% N 1s", "DFT's"]], "BEB_cross_section_Å²": {"15 eV": 0.414, "20 eV": 1.66, "30 eV": 3.74, "50 eV": 5.63, "70 eV": 6.13, "100 eV": 6.09, "200 eV": 4.95, "500 eV": 2.96, "1000 eV": 1.81}, "its_peak": {"eV": 81, "Å²": 6.17}, "BEB_rate_coefficient_for_Maxwellian_electrons_m³_per_s": {"kT = 2 eV": 5.4e-17, "kT = 3 eV": 6.5e-16, "kT = 5 eV": 5.6e-15, "kT = 10 eV": 3.6e-14}, "agreement": "Its first level, at 12.56 eV, is 2% above ωB97M-V's vertical ionisation energy. Its peak is 7% above that on Hartree–Fock's levels, and its rate at kT = 3 eV is 4% above theirs."}, "in_ωB97M-V": {"dipole_moment_D": 4.03, "mean_polarisability_Å³": 4.4}, "atoms_in_ωB97X-D3(BJ)_Å": "C 0.000 0.000 0.000; C 1.459 0.026 -0.091; N 2.604 0.046 -0.163; H -0.388 -0.872 -0.528; H -0.304 -0.051 1.046; H -0.415 0.903 -0.449", "run_times": ["ωB97X-D3(BJ) relaxations of a neutral species, with its vibrations, and its single points in four functionals and with spin–orbit coupling, and its ions at that structure, its Hartree–Fock orbitals and its dipole in small fields, in PySCF (6 atoms): 127 s on 4 vCPUs (AMD EPYC).", "ωB97X-D3(BJ) single points of a neutral and its cation, with the neutral's Hartree–Fock orbitals and G0W0 levels, in PySCF (6 atoms): 13 s on 4 vCPUs (AMD EPYC)."]}